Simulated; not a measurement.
{"formula": "SrCa2MgPd", "space_group": "P4/mmm", "property": "optical response and colour of a metal", "method": {"name": "r²SCAN", "program": "dft", "known_error": "In our tests on 21 metals, its reflectance near 633 nm missed the measured one by 4 percentage points in the median, but by 19 to 28 in copper, TiN and AuAl₂, and in an earlier test by 38 in VN."}, "notes": ["The spectrum is that of independent particles, without local fields or spin–orbit coupling. The free electrons' damping isn't calculated, but taken as 0.1 eV. The transitions between bands are smeared by 0.1 eV, and their lifetimes, which would smooth peaks and dips, are left out.", "A reflectance is a flat surface's at normal incidence, and the colour is that of its mirror reflection in daylight. They and ε are means over polarisations. The film is free-standing and has that mean ε, and the sunlight is AM1.5G. The sphere is far smaller than the wavelength, and a value for a range is a mean over photon energy.", "These are the figures of the magnetic order that is given, and can change much with that order. The plasma energy and colour can be far off if the moments are false.", "The lowest plasmon is taken as the first energy at which ε₁ rises through zero with an ε₂ under 2, or under 5 if that zero is sharp. The strongest peak of energy loss can lie far higher.", "The remaining notes are on the crystal's structure and ground state.", "r²SCAN can give a metal moments that are too large, or that the real one lacks, and can choose the wrong order."], "values": {"unscreened_plasma_energy_of_free_electrons_eV": 3.64, "least_unscreened_plasma_energy_over_polarisations_eV": 3.44, "polarisation_of_plasmon_and_onset": "along c", "lowest_plasmon_eV": 7.62, "interband_onset_eV": null, "reflectance_percent": {"450 nm": 51, "550 nm": 62, "633 nm": 67, "650 nm": 66}, "permittivity_at_633_nm": {"ε1": -8.2, "ε2": 8.2}, "interband_ε2": {"0.5 eV": 47, "0.75 eV": 40, "1 eV": 24, "1.25 eV": 18, "1.5 eV": 13, "2 eV": 7.4, "3 eV": 3.4, "5 eV": 3.2}, "plasmonic_quality_−ε1/ε2_at_633_nm": 1.0, "colour_CIELAB": {"L*": 83, "a*": -1, "b*": 11, "C*": 11}, "sunlight_absorbed_by_an_opaque_piece_percent": 36, "daylight_through_a_10_nm_film_percent": 52, "width_of_hyperbolic_range_eV": 0.0, "absorption_of_a_small_sphere_in_water_um2_per_um3": {"400 to 700 nm": 50, "700 to 1350 nm": 7.1}, "mean_interband_ε2_from_800_to_2500_nm": 27}, "structure": {"cell": {"a": 5.593, "c": 5.386}, "sites": [["Sr", "1a", 0, 0, 0], ["Ca", "2e", 0, 0.5, 0.5], ["Mg", "1c", 0.5, 0.5, 0], ["Pd", "1d", 0.5, 0.5, 0.5]], "relaxed_in": "r²SCAN", "starting_structure": "a calculated one from the Alexandria database"}, "ground_state": {"method": "r²SCAN", "program": "dft", "energy_above_hull_meV_per_atom": 86, "magnetic_order": "ferromagnetic"}, "notes_on_the_results": {"notes": ["The free electrons' plasma energy is 3.64 eV (3.4 across c and 4.0 along c). The plasmon is given for light polarised along c, where the crystal conducts best. That polarisation's ε₁ first rises through zero at 3.40 eV, but with an ε₂ of 4.2 that is too damped to count as a plasmon. With such a loss a zero counts only if its width is under a fifth of its energy, and this one's width is more than that energy. The lowest zero that is sharp, or has little loss, is the plasmon at 7.62 eV. By axis, the lowest plasmons are: 7.55 eV across c and 7.62 eV (a zero at 3.40 eV is too damped) along c.", "Up to 8 eV, the mean ε₂ of the transitions between bands has a local peak of 4.2 at 3.6 eV. For light polarised along c, the ε₂ of the transitions between bands is already over 1 at 0.3 eV, the lowest energy that is looked at, so no onset is given. A clear window, in which it stays under 1 just above the plasmon, is looked for only where the plasmon lies under 5 eV.", "At 633 nm, by axis, ε is −7.4 + 9.5i across c and −9.8 + 5.5i along c. Depending on the polarisation, it reflects 62% across c and 76% along c, a contrast of 13 points by the unrounded values.", "Between 0.5 and 5 eV, a small sphere of it in water absorbs with its most prominent peak at 2.72 eV, where its cross-section for each volume is 80 μm² per μm³ and ε is −2.7 + 2.4i for the polarisation that absorbs most. The sphere's plasmon needs ε₁ near −3.5 and a small ε₂.", "From 7.72 eV to 7.88 eV, ε₁ is negative for one polarisation and positive for another, and that is the widest of several such stretches. But to count as hyperbolic it has to be larger in size than ε₂ in both, and no such range is 0.05 eV wide. Within that stretch it comes nearest at 7.82 eV, where ε is −0.33 + 1.8i across c and 0.22 + 1.3i along c."]}, "run_times": {"this_property": ["r²SCAN single point with independent-particle optics (5 atoms, 588 k-points, 294-point k-mesh for the optics, 97 bands, k·p interpolation between the k-points, spin-polarised): 2.8 min on 4 vCPUs (Intel Xeon)."]}}